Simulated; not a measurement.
{"formula": "Pd2NiSi", "space_group": "Cmcm", "property": "optical response and colour of a metal", "method": {"name": "r²SCAN", "program": "dft", "known_error": "In our tests on 21 metals, its reflectance near 633 nm missed the measured one by 4 percentage points in the median, but by 19 to 28 in copper, TiN and AuAl₂, and in an earlier test by 38 in VN."}, "notes": ["The spectrum is that of independent particles, without local fields or spin–orbit coupling. The free electrons' damping isn't calculated, but taken as 0.1 eV. The transitions between bands are smeared by 0.1 eV, and their lifetimes, which would smooth peaks and dips, are left out.", "A reflectance is a flat surface's at normal incidence, and the colour is that of its mirror reflection in daylight. They and ε are means over polarisations. The film is free-standing and has that mean ε, and the sunlight is AM1.5G. The sphere is far smaller than the wavelength, and a value for a range is a mean over photon energy.", "The lowest plasmon is taken as the first energy at which ε₁ rises through zero with an ε₂ under 2, or under 5 if that zero is sharp. The strongest peak of energy loss can lie far higher. Over 8 eV ε₁ often grazes zero, so the plasmon can be many eV wide, and another zero could have counted. Its energy hasn't been tested against measurement."], "values": {"unscreened_plasma_energy_of_free_electrons_eV": 4.89, "least_unscreened_plasma_energy_over_polarisations_eV": 4.53, "polarisation_of_plasmon_and_onset": "along a", "lowest_plasmon_eV": 14.53, "interband_onset_eV": null, "reflectance_percent": {"450 nm": 48, "550 nm": 54, "633 nm": 57, "650 nm": 57}, "permittivity_at_633_nm": {"ε1": -4.6, "ε2": 17}, "interband_ε2": {"0.5 eV": 48, "0.75 eV": 44, "1 eV": 33, "1.25 eV": 26, "1.5 eV": 22, "2 eV": 17, "3 eV": 10, "5 eV": 6.6}, "plasmonic_quality_−ε1/ε2_at_633_nm": 0.26, "colour_CIELAB": {"L*": 79, "a*": 0, "b*": 6, "C*": 6}, "sunlight_absorbed_by_an_opaque_piece_percent": 39, "daylight_through_a_10_nm_film_percent": 28, "width_of_hyperbolic_range_eV": 0.0, "absorption_of_a_small_sphere_in_water_um2_per_um3": {"400 to 700 nm": 20, "700 to 1350 nm": 5.5}, "mean_interband_ε2_from_800_to_2500_nm": 34}, "structure": {"cell": {"a": 2.781, "b": 10.163, "c": 7.401}, "sites": [["Pd", "8f", 0, 0.1306, 0.0548], ["Ni", "4c", 0, 0.4509, 0.25], ["Si", "4c", 0, 0.7711, 0.25]], "relaxed_in": "r²SCAN", "starting_structure": "a calculated one from the Alexandria database"}, "ground_state": {"method": "r²SCAN", "program": "dft", "energy_above_hull_meV_per_atom": 111, "magnetic_order": "none"}, "notes_on_the_results": {"notes": ["The free electrons' plasma energy is 4.89 eV (5.2 along a, 4.5 along b and 4.9 along c). The plasmon is given for light polarised along a, where the crystal conducts best. That polarisation's ε₁ first rises through zero at 2.53 eV, but with an ε₂ of 9.3 that is too damped to count as a plasmon. The lowest zero that is sharp, or has little loss, is the plasmon at 14.53 eV.", "For light polarised along a, the ε₂ of the transitions between bands is already over 1 at 0.3 eV, the lowest energy that is looked at, so no onset is given. A clear window, in which it stays under 1 just above the plasmon, is looked for only where the plasmon lies under 5 eV.", "At 633 nm, by axis, ε is −3.9 + 11i along a, −8.1 + 23i along b and −1.7 + 18i along c. Depending on the polarisation, it reflects 53% along a, 63% along b and 54% along c, a contrast of 11 points by the unrounded values.", "The absorption of a small sphere of it in water has no strong, clear peak between 0.5 and 5 eV, but rises to 56 μm² per μm³ by 5 eV. The sphere's plasmon needs ε₁ near −3.5 and a small ε₂.", "From 6.54 eV to 7.95 eV, ε₁ is negative for one polarisation and positive for another, and that is the widest of several such stretches. But to count as hyperbolic it has to be larger in size than ε₂ in both, and no such range is 0.05 eV wide. Within that stretch it comes nearest at 7.36 eV, where ε is −0.03 + 6.7i along a, −0.48 + 5.0i along b and 0.52 + 5.5i along c."]}, "run_times": {"this_property": ["r²SCAN single point with independent-particle optics (8 atoms, 648 k-points, 124 bands, k·p interpolation between the k-points): 3.0 min on 4 vCPUs (Intel Xeon)."]}}